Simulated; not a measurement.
{"formula": "Ti2PTe", "space_group": "R3m", "property": "optical response and colour of a metal", "method": {"name": "r²SCAN", "program": "dft", "known_error": "In our tests on 21 metals, its reflectance near 633 nm missed the measured one by 4 percentage points in the median, but by 19 to 28 in copper, TiN and AuAl₂, and in an earlier test by 38 in VN."}, "notes": ["The spectrum is that of independent particles, without local fields or spin–orbit coupling. The free electrons' damping isn't calculated, but taken as 0.1 eV. The transitions between bands are smeared by 0.1 eV, and their lifetimes, which would smooth peaks and dips, are left out.", "A reflectance is a flat surface's at normal incidence, and the colour is that of its mirror reflection in daylight. They and ε are means over polarisations. The film is free-standing and has that mean ε, and the sunlight is AM1.5G. The sphere is far smaller than the wavelength, and a value for a range is a mean over photon energy. The dip is the lowest clear local minimum from 390 to 750 nm, and its place is only rough.", "The lowest plasmon is taken as the first energy at which ε₁ rises through zero with an ε₂ under 2, or under 5 if that zero is sharp. The strongest peak of energy loss can lie far higher. Over 8 eV ε₁ often grazes zero, so the plasmon can be many eV wide, and another zero could have counted. Its energy hasn't been tested against measurement."], "values": {"unscreened_plasma_energy_of_free_electrons_eV": 3.84, "least_unscreened_plasma_energy_over_polarisations_eV": 3.78, "polarisation_of_plasmon_and_onset": "none, as they are those of the mean ε", "lowest_plasmon_eV": 19.11, "interband_onset_eV": null, "reflectance_percent": {"450 nm": 40, "550 nm": 40, "633 nm": 40, "650 nm": 41}, "permittivity_at_633_nm": {"ε1": 3.7, "ε2": 12}, "dip_in_reflectance": {"wavelength_nm": 610, "reflectance_percent": 39}, "interband_ε2": {"0.5 eV": 41, "0.75 eV": 35, "1 eV": 30, "1.25 eV": 21, "1.5 eV": 16, "2 eV": 11, "3 eV": 14, "5 eV": 7.2}, "colour_CIELAB": {"L*": 70, "a*": -1, "b*": -1, "C*": 1}, "sunlight_absorbed_by_an_opaque_piece_percent": 50, "daylight_through_a_10_nm_film_percent": 34, "width_of_hyperbolic_range_eV": 0.0, "absorption_of_a_small_sphere_in_water_um2_per_um3": {"400 to 700 nm": 14, "700 to 1350 nm": 7.5}, "mean_interband_ε2_from_800_to_2500_nm": 28}, "structure": {"cell": {"a": 3.652, "c": 19.124}, "sites": [["Ti", "3a", 0, 0, 0], ["Ti", "3a", 0, 0, 0.2034], ["P", "3a", 0, 0, 0.6008], ["Te", "3a", 0, 0, 0.7701]], "relaxed_in": "r²SCAN", "starting_structure": "a calculated one from the Alexandria database"}, "ground_state": {"method": "r²SCAN", "program": "dft", "energy_above_hull_meV_per_atom": 102, "magnetic_order": "none"}, "notes_on_the_results": {"notes": ["The free electrons' plasma energy is 3.84 eV (3.8 across c and 4.0 along c). The mean ε₁ first rises through zero at 1.66 eV, but with an ε₂ of 15 that is too damped to count as a plasmon. The lowest zero that is sharp, or has little loss, is the plasmon at 19.11 eV.", "Up to 8 eV, the mean ε₂ of the transitions between bands has local peaks of 42 at 0.5 eV and 15 at 3.6 eV. It is already over 1 at 0.3 eV, the lowest energy that is looked at, so no onset is given. A clear window, in which it stays under 1 just above the plasmon, is looked for only where the plasmon lies under 5 eV.", "The absorption of a small sphere of it in water has no strong, clear peak between 0.5 and 5 eV, but rises to 65 μm² per μm³ by 5 eV. The sphere's plasmon needs ε₁ near −3.5 and a small ε₂.", "From 6.87 eV to 7.70 eV, ε₁ is negative for one polarisation and positive for another, and that is the widest of several such stretches. But to count as hyperbolic it has to be larger in size than ε₂ in both, and no such range is 0.05 eV wide. Within that stretch it comes nearest at 6.98 eV, where ε is 1.0 + 6.8i across c and −1.3 + 8.6i along c."]}, "run_times": {"this_property": ["r²SCAN single point with independent-particle optics (4 atoms, 864 k-points, 57 bands, k·p interpolation between the k-points): 43 s on 4 vCPUs (Intel Xeon)."]}}